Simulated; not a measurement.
{"material": "ZnO with Na on 4.17% of the cation sites and Ga on 4.17% of the cation sites, stress-free", "wanted": "its permittivity, stiffness and piezoelectric constants", "series": ["ZnO with 2 Na on cation sites and 2 X on cation sites, in a cell of 48 formula units, stress-free: the element X changes", "ZnO with n Na on cation sites and n Ga on cation sites, in a cell of 48 formula units, stress-free: the number n changes"], "method": "Plane-wave PAW DFT in our DFT code, at 0 K, in a neutral periodic cell of 48 formula units, Zn44Na2Ga2O48, with a smooth cutoff centred at 570 eV (510 in HSE06). Structures were searched with the learned potential PET-MAD, and relaxed on the forces of r²SCAN+rVV10. The cations are in one fixed quasi-random arrangement. The cell's a and c are relaxed, and it keeps its hexagonal shape. Values in r²SCAN, PBEsol, LDA and HSE06 are each relaxed again in that functional, on its own lattice. Gaps are between the last filled and the first empty level on four k-points that include Γ, after a search for lower electronic states. Optical permittivities and Born charges are by perturbation theory, on k-points that our DFT code refines. The ions' harmonic response, the stiffness and the Berry phases are by finite differences on a shifted 2×2×2 k-mesh, and in HSE06 on those four points.", "definitions": "Permittivities are relative and at fixed strain, stiffnesses are at fixed field, and piezoelectric constants are the proper ones. All are those of one domain, with no part from moving walls, hopping defects or a change of phase. Axis 3 is c, from a cation to the anion that it bonds along c, and the tensors are averaged about it. d33f = e33/C33 and e31f = e31 − e33·C13/C33 are a clamped film's, kt² = e33²/(e33² + ε₀·ε33·C33), and the sound speed is the longitudinal one at open circuit. The effective polar frequency is that at which one vibration with all the Born charges' strength would give the ions' part of the permittivity. The shifts are means along axis 3, for a field or a strain along it, and linearity is tested only there. Coordinations are Hoppe's effective ones.", "known_errors": ["Mean errors of r²SCAN+rVV10 against measurements at room temperature, with marks that were set beforehand: undoped wurtzites' stiffness, 5% on 15 values (mark 10%); undoped wurtzites' piezoelectric constants, 17% on 6 values (mark 20%); undoped wurtzites' static permittivity, 8% on 5 values (mark 15%); d33 in wurtzite alloys other than AlScN, 57% on 4 values (mark 30%), which misses; their gain in d33, 37% on 6 changes with doping (mark 50%); wurtzites' optical permittivity, 12% on 11 values (mark 10%) and 37% on 5 changes with doping (mark 50%), which misses.", "For ZnO and its alloys alone, the sizes were off by these amounts: static permittivity +12 to +18% (2 values); constants e +9 to +43% (3 values); constants d +71 to +122% (2 values); stiffness −19 to +14% (5 values); optical permittivity +13 to +20% (7 values).", "Most alloys' measured values are films' or resonators', and laboratories differ by up to about half, so that error may not all be the method's. Strained films, GaN's piezoelectric constants and hosts other than AlN, GaN and ZnO weren't checked against measurements.", "Against denser k-meshes, in three alloys, the semilocal permittivities, stiffnesses and e33 moved by 0.2% at most, and the shears' e by under 2%.", "In 8 polar cells VASP, along our DFT code's patterns of shifts, differed on average by 12.6% in the ions' part of ε33, 1.2% in e33 and 0.3% in C33.", "In 12 nitride alloys, the standard deviation between two or three quasi-random arrangements was 0 to 8% in e33, 1 to 12% in d33f and 0 to 5% in ε33."], "phases": {"wurtzite": {"static_permittivity_33": {"r²SCAN+rVV10": 9.44, "r²SCAN": 9.56, "PBEsol": 10.68, "LDA": 9.98, "HSE06": 9.02}, "static_permittivity_11": {"r²SCAN+rVV10": 8.59, "r²SCAN": 8.68, "PBEsol": 9.79, "LDA": 9.19, "HSE06": 8.06}, "optical_permittivity_33": {"r²SCAN+rVV10": 4.33, "r²SCAN": 4.28, "PBEsol": 5.13, "LDA": 4.95, "HSE06": 3.71}, "optical_permittivity_11": {"r²SCAN+rVV10": 4.28, "r²SCAN": 4.23, "PBEsol": 5.09, "LDA": 4.9, "HSE06": 3.65}, "e33_C_per_m2": {"r²SCAN+rVV10": 1.31, "r²SCAN": 1.24, "PBEsol": 1.22, "LDA": 1.29, "HSE06": 1.14}, "e31_C_per_m2": {"r²SCAN+rVV10": -0.64, "r²SCAN": -0.61, "PBEsol": -0.61, "LDA": -0.66, "HSE06": -0.54}, "e15_C_per_m2": {"r²SCAN+rVV10": -0.51, "r²SCAN": -0.48, "PBEsol": -0.48, "LDA": -0.51, "HSE06": -0.42}, "d33_pm_per_V": {"r²SCAN+rVV10": 13.0, "r²SCAN": 11.9, "PBEsol": 12.0, "LDA": 12.0, "HSE06": 10.2}, "d31_pm_per_V": {"r²SCAN+rVV10": -6.4, "r²SCAN": -5.8, "PBEsol": -6.0, "LDA": -6.0, "HSE06": -4.9}, "d15_pm_per_V": {"r²SCAN+rVV10": -14.2, "r²SCAN": -12.8, "PBEsol": -13.4, "LDA": -13.8, "HSE06": -10.0}, "d33f_pm_per_V": {"r²SCAN+rVV10": 6.2, "r²SCAN": 5.93, "PBEsol": 5.97, "LDA": 5.75, "HSE06": 5.5}, "e31f_C_per_m2": {"r²SCAN+rVV10": -1.34, "r²SCAN": -1.25, "PBEsol": -1.23, "LDA": -1.33, "HSE06": -1.09}, "thickness_coupling_kt2_percent": {"r²SCAN+rVV10": 8.8, "r²SCAN": 8.0, "PBEsol": 7.1, "LDA": 7.8, "HSE06": 7.3}, "C33_GPa": {"r²SCAN+rVV10": 211, "r²SCAN": 209, "PBEsol": 204, "LDA": 225, "HSE06": 207}, "C11_GPa": {"r²SCAN+rVV10": 204, "r²SCAN": 202, "PBEsol": 195, "LDA": 213, "HSE06": 205}, "C12_GPa": {"r²SCAN+rVV10": 128, "r²SCAN": 123, "PBEsol": 118, "LDA": 133, "HSE06": 115}, "C13_GPa": {"r²SCAN+rVV10": 113, "r²SCAN": 108, "PBEsol": 104, "LDA": 118, "HSE06": 100}, "C44_GPa": {"r²SCAN+rVV10": 36, "r²SCAN": 38, "PBEsol": 36, "LDA": 37, "HSE06": 42}, "sound_speed_along_c_km_per_s": {"r²SCAN+rVV10": 6.41, "r²SCAN": 6.39, "PBEsol": 6.28, "LDA": 6.49, "HSE06": 6.37}, "gap_eV": {"r²SCAN+rVV10": 1.19, "r²SCAN": 1.23, "PBEsol": 0.71, "LDA": 0.8, "HSE06": 2.48}, "lattice_constants_A": {"r²SCAN+rVV10": [3.236, 5.205], "r²SCAN": [3.246, 5.221], "PBEsol": [3.24, 5.223], "LDA": [3.198, 5.161], "HSE06": [3.259, 5.231]}, "what_explains_them_in_r²SCAN+rVV10": {"c_over_a": 1.609, "mean_u": 0.3803, "least_and_most_buckling_of_a_column_A": [0.49, 0.69], "volume_per_cation_site_A3": 23.6, "density_g_per_cm3": 5.615, "by_element": {"Zn": {"coordination": 4.0, "bond_A": 1.966, "bader_charge_e": 1.29, "born_charge_11_33_e": [2.08, 2.12], "shift_against_O_pm_per_MV_per_cm": 0.33, "shift_against_O_pm_per_percent_of_strain": 1.37}, "Na": {"coordination": 4.0, "bond_A": 2.187, "bader_charge_e": 0.85, "born_charge_11_33_e": [1.01, 1.05], "shift_against_O_pm_per_MV_per_cm": 0.05, "shift_against_O_pm_per_percent_of_strain": 1.78}, "Ga": {"coordination": 4.0, "bond_A": 1.864, "bader_charge_e": 1.91, "born_charge_11_33_e": [2.75, 2.79], "shift_against_O_pm_per_MV_per_cm": 0.26, "shift_against_O_pm_per_percent_of_strain": 1.05}, "O": {"coordination": 3.9, "bond_A": 1.964, "bader_charge_e": -1.3, "born_charge_11_33_e": [-2.06, -2.11]}}, "effective_polar_frequency_11_33_per_cm": [402, 377], "ions'_part_of_the_permittivity_33": {"linear": 5.11, "between fields of ±1 MV/cm": 5.11}, "with_the_ions_clamped": {"e33_C_per_m2": -0.64, "C33_GPa": 306}, "ions'_part_of_e33_C_per_m2": {"linear": 1.95, "between strains of ±0.5%": 1.95}}}}, "changes": {"from": "ZnO, stress-free", "the wurtzite phase's static permittivity along c": {"r²SCAN+rVV10": -0.08, "r²SCAN": -0.09, "PBEsol": -0.18, "LDA": -0.13, "HSE06": -0.02, "methods_agree_on_the_sign": "too close to tell"}, "the wurtzite phase's e33, in C/m²": {"r²SCAN+rVV10": -0.02, "r²SCAN": -0.02, "PBEsol": -0.03, "LDA": -0.03, "HSE06": -0.02, "methods_agree_on_the_sign": "yes"}, "the wurtzite phase's d33 with its plane clamped, in pm/V": {"r²SCAN+rVV10": 0.25, "r²SCAN": 0.22, "PBEsol": 0.22, "LDA": 0.24, "HSE06": 0.2, "methods_agree_on_the_sign": "yes"}, "the wurtzite phase's thickness coupling kt², in %": {"r²SCAN+rVV10": 0.2, "r²SCAN": 0.2, "PBEsol": 0.2, "LDA": 0.3, "HSE06": 0.2, "methods_agree_on_the_sign": "yes"}, "the wurtzite phase's C33, in GPa": {"r²SCAN+rVV10": -12, "r²SCAN": -12, "PBEsol": -13, "LDA": -14, "HSE06": -12, "methods_agree_on_the_sign": "yes"}}, "r²SCAN+rVV10_structure_of_the_wurtzite_phase": {"cell_A": [[9.707, 0.0, 0.0], [0.0, 11.208, 0.0], [0.0, 0.0, 10.41]], "fractional_positions": {"Zn": "0.0000 0.0016 0.9996; 0.1670 0.2505 0.9976; 0.9997 0.1664 0.2500; 0.1650 0.4148 0.2486; 0.0018 0.0001 0.4992; 0.1672 0.2501 0.5006; 0.0012 0.1672 0.7491; 0.1666 0.4163 0.7497; 0.0010 0.4992 0.9994; 0.1663 0.7494 0.9986; 0.0022 0.6661 0.2517; 0.1664 0.9179 0.2492; 0.9954 0.4993 0.5040; 0.1619 0.7507 0.5019; 0.9985 0.6650 0.7504; 0.1645 0.9165 0.7517; 0.3331 0.9996 0.9942; 0.5017 0.2492 0.0006; 0.3328 0.1665 0.2460; 0.4983 0.4151 0.2457; 0.4986 0.2489 0.4993; 0.3351 0.1644 0.7503; 0.3332 0.4997 0.0039; 0.5000 0.7481 0.9968; 0.3314 0.6683 0.2496; 0.5004 0.9192 0.2490; 0.5015 0.7511 0.5029; 0.3313 0.6688 0.7494; 0.5003 0.9166 0.7514; 0.6674 0.0000 0.9983; 0.8330 0.2485 0.9986; 0.6679 0.1649 0.2503; 0.8359 0.4145 0.2498; 0.6655 0.9998 0.5008; 0.8326 0.2480 0.5023; 0.6650 0.1647 0.7479; 0.8324 0.4158 0.7513; 0.6686 0.4997 0.0001; 0.8346 0.7512 0.9985; 0.8334 0.9196 0.2526; 0.6694 0.4988 0.5021; 0.8352 0.7529 0.5014; 0.6698 0.6674 0.7514; 0.8354 0.9180 0.7501", "Na": "0.3343 0.0033 0.5004; 0.4997 0.4173 0.7541", "Ga": "0.3306 0.5014 0.4982; 0.6673 0.6676 0.2514", "O": "0.9980 0.0002 0.1887; 0.1639 0.2510 0.1872; 0.0003 0.1686 0.4398; 0.1709 0.4245 0.4409; 0.0001 0.0013 0.6894; 0.1674 0.2508 0.6899; 0.0003 0.1673 0.9390; 0.1681 0.4182 0.9390; 0.9996 0.5006 0.1899; 0.1666 0.7487 0.1888; 0.9968 0.6634 0.4399; 0.1523 0.9074 0.4329; 0.0000 0.4989 0.6916; 0.1635 0.7497 0.6908; 0.9990 0.6660 0.9413; 0.1640 0.9151 0.9433; 0.3340 0.9985 0.1867; 0.5035 0.2500 0.1920; 0.3315 0.1869 0.4287; 0.4921 0.4265 0.4414; 0.3320 0.9964 0.7113; 0.5000 0.2360 0.6831; 0.3340 0.1681 0.9428; 0.5012 0.4179 0.9651; 0.3311 0.5017 0.1957; 0.5082 0.7431 0.1919; 0.3334 0.6606 0.4417; 0.5157 0.9064 0.4320; 0.3181 0.5086 0.6737; 0.5011 0.7478 0.6907; 0.3332 0.6655 0.9396; 0.5021 0.9137 0.9439; 0.6684 0.9993 0.1875; 0.8329 0.2504 0.1888; 0.6672 0.1670 0.4390; 0.8332 0.4143 0.4381; 0.6681 0.9965 0.6905; 0.8336 0.2495 0.6912; 0.6674 0.1657 0.9388; 0.8340 0.4164 0.9424; 0.6685 0.5091 0.1976; 0.8254 0.7461 0.1937; 0.6687 0.6656 0.4301; 0.8334 0.9172 0.4400; 0.6826 0.5089 0.6842; 0.8352 0.7520 0.6895; 0.6687 0.6666 0.9426; 0.8345 0.9161 0.9406"}}, "run_times": ["one phase's search with PET-MAD, and its r²SCAN+rVV10 relaxations in our DFT code, 2 runs (96 atoms): 122 to 181 s each on 8 vCPUs (Intel Xeon).", "r²SCAN+rVV10 relaxations and responses to fields and strains, for 1 phase, in our DFT code (96 atoms): 6,856 s on 16 vCPUs (Intel Xeon).", "the phases relaxed again in r²SCAN, in our DFT code, with steps from PET-MAD (96 atoms): 68 s on 8 vCPUs (Intel Xeon).", "r²SCAN relaxations and responses to fields and strains, for 1 phase, in our DFT code (96 atoms): 2,457 s on 16 vCPUs (AMD EPYC).", "the phases relaxed again in PBEsol, in our DFT code, with steps from PET-MAD (96 atoms): 29 s on 8 vCPUs (AMD EPYC).", "PBEsol relaxations and responses to fields and strains, for 1 phase, in our DFT code (96 atoms): 2,042 s on 16 vCPUs (AMD EPYC).", "the phases relaxed again in LDA, in our DFT code, with steps from PET-MAD (96 atoms): 46 s on 8 vCPUs (Intel Xeon).", "LDA relaxations and responses to fields and strains, for 1 phase, in our DFT code (96 atoms): 4,479 s on 16 vCPUs (Intel Xeon).", "HSE06 relaxations and responses to fields and strains, for 1 phase, in our DFT code (96 atoms): 7,231 s on 16 vCPUs (AMD EPYC)."]}